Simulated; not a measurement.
{"material": "amorphous Hf₅₇Ta₂₂Al₂₁ oxide", "family": "amorphous high-κ oxides", "design": {"base": "Hf", "second": "Al", "second_percent": 21, "third": "Ta", "third_percent": 22, "fourth": null, "fourth_percent": 0, "nitrogen": 0}, "nominal_atomic_percent": {"Al": 6.99, "Hf": 18.97, "O": 66.72, "Ta": 7.32}, "method": "One cell of this glass, which learned potentials quenched from the melt and DFT then relaxed. One cell's values scatter about the glass's. Springs kept the hot anions from pairing. So fast a quench leaves more disorder than a real glass has, and the composition may really crystallise or unmix. VASP then calculated the cells in r²SCAN+rVV10 at one k-point, without spin. A cell counts as relaxed if no force is over 0.15 eV/Å. A learned potential proposes how the ions follow a strain or a field, and directions in which it slides are pinned. That can leave one cell's modulus a fifth too high. The moduli are Voigt's averages, an upper bound. Neighbours are counted within 1.32 times the cation's usual distance to its three nearest anions, and their means are over the cations. The mean bond length averages each kind of bond's median. The formation energy is from the elements' crystals and molecules, whose runs had their own cutoff and k-meshes, with no correction. The electrons' responses are plain r²SCAN's. The spectrum is of independent electrons on a finer mesh, with the empty bands raised by HSE06's shift. Tauc's line is fitted where α is 30,000 to 200,000 per cm, and no gap is given where it ends well below the cells' lowest transitions. The index is at 633 nm, from ε∞ in a finite field, with that spectrum's dispersion.", "check_against_measurements": {"summary": "Against measurements on dense films and bulk glasses of oxides and oxynitrides, this method's mean error, and its root-mean-square error in a change, were: density 1% low and 5% (45 cases); Young's modulus 18% low and 21% (29 cases); index 1% high and 3% (34 cases); dielectric constant κ 3% low and 37% (76 cases); Tauc gap 13% low and 23% (31 cases, and 1 with no value). Over amorphous materials of all sorts, they were 1% high and 2% for 50 bond lengths, and 1% high and 13% for 53 coordination numbers. No formation energy or thermal conductivity was compared.", "properties": {"density": {"bar": "met", "least_change_taken_as_resolved": "12%"}, "Young's modulus": {"bar": "missed, with an error in a change of 21% (23% among films), against a bar of 11% and 64% for predicting no change", "least_change_taken_as_resolved": "26%"}, "refractive index": {"bar": "missed, with an error in a change of 4.1% among films, against a bar of 3.5% and 19% for predicting no change", "least_change_taken_as_resolved": "7%"}, "dielectric constant κ": {"bar": "missed, with an error in a change of 37% (45% among films), against a bar of 15% and 90% for predicting no change", "least_change_taken_as_resolved": "57%"}, "Tauc gap": {"bar": "missed, with an error in a change of 23%, against a bar of 9% and 39% for predicting no change", "least_change_taken_as_resolved": "26%"}, "mean bond length": {"bar": "missed, with an error in a change of 2.7% among films, against a bar of 2% and 22% for predicting no change", "least_change_taken_as_resolved": "4%"}, "mean coordination number": {"bar": "missed, with an error in a change of 13% (15% among films), against a bar of 10% and 69% for predicting no change", "least_change_taken_as_resolved": "17%"}}}, "atoms_in_the_cell": {"Al": 7, "Hf": 19, "O": 66, "Ta": 7}, "density_g_per_cm3": 8.038, "youngs_modulus_gpa": 130.512, "mean_coordination": 6.061, "mean_bond_length_angstrom": 2.042, "formation_energy_ev_per_atom": -3.454, "bulk_modulus_gpa": 111.162, "shear_modulus_gpa": 50.031, "failures": [], "structure_from_the_learned_potential": {"cubic_cell_side_angstrom": 10.688, "positions_angstrom": {"Al": [[1.353, 0.791, 5.76], [9.643, 10.533, 2.717], [5.377, 3.435, 8.968], [6.171, 5.049, 2.62], [1.464, 1.661, 3.064], [1.483, 6.2, 3.877], [8.604, 5.233, 7.412]], "Hf": [[1.935, 3.312, 9.092], [6.35, 3.619, 5.981], [0.741, 4.705, 1.402], [8.489, 4.226, 0.307], [3.122, 10.643, 0.007], [9.484, 7.531, 1.95], [8.577, 2.431, 3.43], [9.146, 5.328, 4.124], [8.004, 9.586, 10.563], [6.544, 1.529, 0.683], [5.939, 6.253, 10.053], [3.506, 3.711, 4.421], [0.672, 3.826, 5.991], [6.882, 10.678, 5.08], [7.997, 1.766, 8.237], [9.358, 9.515, 6.84], [4.079, 5.965, 6.981], [6.682, 7.353, 5.004], [9.261, 7.211, 9.432]], "O": [[5.999, 2.218, 7.692], [4.22, 0.049, 9.017], [1.577, 0.214, 1.645], [2.415, 7.231, 7.193], [0.265, 8.462, 6.055], [10.406, 5.028, 7.403], [5.002, 4.973, 5.256], [7.003, 3.042, 9.895], [3.184, 2.334, 2.774], [7.874, 8.929, 5.56], [7.328, 4.319, 3.788], [10.555, 3.628, 10.414], [10.496, 0.317, 6.277], [4.89, 4.401, 10.455], [7.107, 2.055, 4.851], [2.435, 3.764, 0.451], [9.518, 0.12, 0.947], [0.123, 6.276, 2.761], [5.301, 10.601, 6.251], [10.368, 1.225, 3.476], [5.112, 7.375, 0.78], [9.701, 3.464, 4.875], [0.658, 2.622, 1.764], [3.722, 9.478, 1.939], [1.62, 1.279, 10.033], [10.656, 9.057, 2.813], [9.712, 5.974, 0.47], [8.434, 2.318, 1.259], [4.458, 1.61, 0.441], [8.046, 0.331, 3.301], [7.747, 5.656, 5.863], [5.88, 9.18, 3.942], [7.962, 0.41, 6.809], [2.634, 0.531, 6.853], [8.471, 7.105, 3.692], [7.266, 7.814, 9.807], [2.389, 5.169, 8.676], [9.211, 7.168, 7.394], [2.511, 4.845, 5.833], [4.41, 4.664, 2.701], [2.32, 7.702, 3.702], [0.586, 7.238, 8.925], [5.594, 4.819, 7.864], [4.296, 6.851, 9.004], [0.294, 5.914, 5.193], [1.872, 4.632, 3.229], [7.645, 8.454, 1.699], [2.515, 8.834, 10.162], [6.002, 2.998, 1.937], [9.66, 1.588, 9.346], [7.014, 5.396, 1.051], [9.076, 9.365, 8.79], [5.932, 6.804, 3.172], [9.747, 8.474, 0.244], [1.888, 6.283, 0.532], [8.11, 3.516, 7.21], [1.999, 10.647, 4.219], [6.195, 10.238, 1.099], [3.75, 2.701, 8.572], [1.021, 2.658, 7.476], [1.65, 2.366, 4.831], [9.386, 4.277, 2.341], [7.199, 0.52, 9.686], [4.497, 2.521, 5.699], [8.101, 5.434, 9.174], [5.253, 7.366, 6.326]], "Ta": [[2.036, 9.381, 2.904], [4.077, 3.338, 1.313], [10.624, 1.574, 0.252], [0.57, 6.906, 6.947], [4.308, 0.995, 7.385], [5.717, 8.58, 2.109], [2.422, 7.01, 9.621]]}}, "structure_relaxed_by_dft": {"cubic_cell_side_angstrom": 10.684, "positions_angstrom": {"Al": [[1.34, 0.802, 5.77], [9.635, 10.523, 2.725], [5.378, 3.432, 8.962], [6.179, 5.021, 2.605], [1.464, 1.658, 3.062], [1.483, 6.207, 3.883], [8.6, 5.24, 7.407]], "Hf": [[1.929, 3.308, 9.093], [6.351, 3.63, 5.98], [0.742, 4.717, 1.408], [8.494, 4.214, 0.301], [3.135, 10.646, 0.001], [9.468, 7.525, 1.945], [8.573, 2.43, 3.444], [9.154, 5.327, 4.119], [8.0, 9.578, 10.546], [6.547, 1.526, 0.675], [5.947, 6.25, 10.051], [3.509, 3.723, 4.417], [0.672, 3.821, 5.985], [6.879, 10.665, 5.081], [8.004, 1.759, 8.223], [9.344, 9.484, 6.829], [4.077, 5.975, 6.977], [6.664, 7.339, 4.983], [9.264, 7.201, 9.439]], "O": [[6.006, 2.205, 7.696], [4.241, 0.045, 9.022], [1.574, 0.226, 1.651], [2.43, 7.251, 7.218], [0.26, 8.434, 6.048], [10.402, 5.025, 7.401], [5.006, 4.986, 5.236], [6.998, 3.044, 9.886], [3.183, 2.339, 2.783], [7.864, 8.903, 5.554], [7.328, 4.307, 3.79], [10.547, 3.638, 10.426], [10.476, 0.301, 6.258], [4.886, 4.4, 10.443], [7.096, 2.047, 4.86], [2.424, 3.766, 0.448], [9.517, 0.113, 0.959], [0.119, 6.28, 2.772], [5.282, 10.598, 6.226], [10.367, 1.223, 3.47], [5.095, 7.368, 0.764], [9.698, 3.463, 4.873], [0.658, 2.633, 1.771], [3.732, 9.493, 1.935], [1.625, 1.279, 10.038], [10.656, 9.053, 2.808], [9.703, 5.978, 0.478], [8.428, 2.313, 1.268], [4.46, 1.613, 0.452], [8.043, 0.324, 3.309], [7.748, 5.662, 5.856], [5.89, 9.161, 3.935], [7.957, 0.389, 6.805], [2.622, 0.552, 6.86], [8.448, 7.091, 3.682], [7.269, 7.801, 9.807], [2.373, 5.164, 8.663], [9.211, 7.151, 7.394], [2.505, 4.862, 5.829], [4.41, 4.667, 2.697], [2.323, 7.705, 3.695], [0.588, 7.221, 8.93], [5.586, 4.8, 7.836], [4.301, 6.831, 8.995], [0.292, 5.898, 5.191], [1.869, 4.637, 3.235], [7.637, 8.453, 1.689], [2.513, 8.841, 10.154], [6.005, 3.027, 1.918], [9.649, 1.612, 9.361], [7.019, 5.397, 1.044], [9.071, 9.347, 8.784], [5.922, 6.791, 3.145], [9.745, 8.477, 0.246], [1.892, 6.282, 0.534], [8.108, 3.521, 7.204], [1.992, 10.648, 4.232], [6.196, 10.235, 1.085], [3.75, 2.697, 8.576], [1.015, 2.652, 7.473], [1.645, 2.369, 4.826], [9.383, 4.278, 2.338], [7.208, 0.531, 9.68], [4.486, 2.541, 5.721], [8.101, 5.425, 9.171], [5.256, 7.376, 6.333]], "Ta": [[2.027, 9.387, 2.906], [4.068, 3.344, 1.309], [10.621, 1.567, 0.277], [0.581, 6.884, 6.953], [4.31, 0.996, 7.381], [5.703, 8.569, 2.1], [2.429, 7.015, 9.61]]}}, "run_times": ["melt and quench on the learned potential PET-MAD-S 1.6 (with VASP's single points, to correct its pressure), 6 runs (97 to 99 atoms): 4,404 to 5,990 s each on 4 vCPUs (AMD EPYC).", "r²SCAN+rVV10 relaxation in VASP, 6 runs (97 to 99 atoms): 228 to 1,063 s each on 16 vCPUs (AMD EPYC).", "r²SCAN response to a field in VASP, 4 runs (97 to 99 atoms): 834 to 2,518 s each on 16 vCPUs (AMD EPYC, Intel Xeon).", "r²SCAN+rVV10 force constants in VASP, 4 runs (97 to 99 atoms): 520 to 984 s each on 16 vCPUs (AMD EPYC).", "r²SCAN+rVV10 elastic constants in VASP, 6 runs (97 to 99 atoms): 646 to 1,718 s each on 16 vCPUs (AMD EPYC, Intel Xeon).", "HSE06 levels in VASP, 4 runs (97 to 99 atoms): 175 to 218 s each on 16 vCPUs (AMD EPYC, Intel Xeon).", "r²SCAN optical spectrum in VASP, 4 runs (97 to 99 atoms): 442 to 819 s each on 16 vCPUs (AMD EPYC, Intel Xeon)."]}